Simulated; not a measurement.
{"material": "an amorphous solid of 62.5% Si₃N₄, 37.5% AlN by moles", "nominal_atomic_percent": {"Al": 7.32, "N": 56.1, "Si": 36.59}, "how_its_cells_were_made": "The learned potential PET-MAD-S 1.6 cooled 6 melts of about 98 atoms (starting temperature 3700 to 4100 K) at 80 to 91 K/ps, with its pressure corrected to DFT's, to 45% of their starting temperature, and then to 300 K in a few ps. VASP, in r²SCAN+rVV10 without spin, then relaxed each glass's atoms and volume at 0 K. Springs kept the hot anions from pairing. So fast a quench leaves more disorder than a real glass has, and the composition may really crystallise or unmix.", "cell": "Number 2 of 6. One cell's values scatter about the glass's.", "atoms_in_the_cell": {"Al": 7, "N": 55, "Si": 36}, "structure": {"method": "A learned potential's quench, last relaxed in r²SCAN+rVV10 by our DFT code.", "cubic_cell_side_angstrom": 10.212, "positions_angstrom": {"Al": [[6.52, 1.38, 0.13], [9.61, 0.71, 0.24], [9.56, 0.1, 3.17], [1.99, 2.18, 3.85], [10.02, 5.06, 8.14], [7.84, 8.51, 5.46], [3.87, 9.57, 8.01]], "N": [[5.0, 2.43, 7.39], [8.89, 4.18, 2.67], [6.55, 9.64, 5.01], [8.82, 6.91, 2.05], [5.0, 4.86, 4.1], [7.62, 1.38, 6.52], [8.5, 5.91, 7.21], [6.83, 8.56, 2.56], [9.35, 8.67, 4.31], [2.44, 9.42, 1.36], [0.58, 7.44, 6.33], [7.28, 7.86, 10.16], [8.2, 1.4, 3.6], [4.08, 10.1, 6.22], [9.2, 9.65, 1.45], [7.63, 6.68, 4.66], [0.17, 6.84, 8.78], [0.75, 3.35, 4.53], [1.34, 2.1, 7.59], [2.8, 6.08, 5.2], [6.99, 3.9, 5.76], [2.35, 6.8, 0.18], [8.27, 2.1, 0.75], [9.56, 0.51, 8.62], [1.99, 9.24, 8.73], [1.88, 8.54, 4.19], [7.69, 4.74, 0.28], [3.96, 4.67, 1.37], [4.76, 8.12, 1.0], [8.11, 8.66, 7.36], [2.91, 2.46, 5.45], [5.2, 8.26, 8.27], [4.21, 9.94, 3.38], [10.13, 3.72, 9.38], [6.31, 6.03, 2.05], [5.47, 5.98, 6.59], [5.48, 1.86, 4.64], [2.96, 6.79, 7.78], [2.83, 3.24, 9.69], [5.43, 5.82, 9.39], [6.33, 3.29, 2.72], [7.42, 3.48, 8.46], [1.18, 4.68, 6.96], [5.48, 2.9, 10.06], [0.34, 0.02, 6.12], [6.92, 0.19, 8.97], [3.8, 0.71, 9.3], [1.52, 4.27, 1.9], [5.73, 0.72, 1.64], [0.43, 6.07, 3.8], [5.0, 7.58, 4.42], [2.88, 6.81, 2.55], [1.1, 0.71, 3.28], [1.15, 1.34, 0.12], [3.37, 2.23, 2.5]], "Si": [[5.39, 9.35, 2.05], [1.76, 7.46, 8.93], [4.22, 2.35, 9.05], [5.99, 3.54, 4.45], [5.89, 6.94, 0.44], [2.92, 3.28, 1.25], [0.35, 4.39, 3.28], [4.7, 6.65, 8.01], [3.1, 7.88, 1.24], [4.88, 9.27, 4.92], [4.22, 1.62, 6.05], [8.57, 3.41, 9.81], [2.29, 9.77, 3.04], [8.08, 5.41, 1.75], [6.76, 8.72, 8.75], [0.73, 0.49, 7.62], [8.15, 8.38, 1.38], [1.85, 6.19, 6.59], [4.48, 6.11, 5.15], [2.35, 0.15, 10.1], [7.13, 1.0, 4.89], [9.42, 7.36, 7.48], [6.29, 4.31, 9.55], [2.5, 5.61, 1.41], [7.98, 2.67, 2.45], [8.16, 0.28, 7.76], [4.81, 1.44, 2.88], [6.38, 7.2, 3.46], [6.74, 2.76, 7.11], [9.26, 7.03, 3.71], [1.49, 3.19, 6.14], [0.62, 8.85, 5.33], [1.99, 6.87, 3.94], [1.27, 2.67, 9.22], [7.21, 5.59, 6.18], [5.24, 4.67, 2.4]]}}, "density": {"method": "The volume that VASP's r²SCAN+rVV10 gave after the learned potential's quench.", "known_error": "It was 4% from the measured density (root mean square) in 45 oxide glasses and dense films.", "g_per_cm3": 3.07}, "thermal_conductivity": {"method": "Calculated by the harmonic theory of Allen and Feldman, in r²SCAN+rVV10 without spin, by our plane-wave PAW DFT code. That relaxed the cell's atoms again at its volume, to 0.003 eV/Å, and found its force constants by perturbation theory, at 500 eV and Γ. They were interpolated to 4×4×4 wavevectors, with the long-ranged forces of the Born charges. A mode's diffusivity sums its couplings to the others by the heat flux, and we gave that sum's delta function a Gaussian's standard deviation of 1.9 meV, which is four spacings of the lower half of the modes. The modes have Bose–Einstein statistics, and the structure is frozen at every temperature. Anharmonicity, the long free paths of sound waves, any electrons' heat and a film's interfaces are left out.", "known_error": "It usually reads low, and it failed its check on films. For about 55 bulk oxide glasses at room temperature, it gave a median 0.8 of the measured value, and 0.65 to 1.1 for eight in ten. About a quarter of those were measured as diffusivities, which we multiplied by our own heat capacities. For 19 oxide and nitride films the median was 0.8 too, but that range was 0.5 to 1.6, and it predicted the changes between one laboratory's films no better than assuming none. In–Zn and In–Ga–Zn oxides read 0.45 to 0.75, and no oxide of Hf or Zr could be checked. Other temperatures are nearly unchecked, and the cold values can be much lower still, as Si₃N₄'s was at 100 K.", "cautions": ["Some of these results are doubtful; see the notes after them."], "at_300_k_w_per_m_k": 1.47, "along_x_y_and_z_at_300_k_w_per_m_k": [1.39, 1.56, 1.46], "by_temperature_w_per_m_k": {"100 K": 0.521, "150 K": 0.863, "200 K": 1.13, "250 K": 1.32, "300 K": 1.47, "400 K": 1.67, "500 K": 1.79, "600 K": 1.86}, "notes_on_the_results": {"cautions": ["In this cell, halving or doubling the Gaussian changes the value at 100 K by 20%."]}}, "dielectric_response": {"method": "Perturbation theory in r²SCAN+rVV10 by our DFT code, on a shifted 2×2×2 mesh, with the ions' part from the harmonic modes at Γ. One soft mode can dominate that part in a cell.", "known_error": "These weren't themselves checked against measurements. In 356 oxide cells both constants were a median 2% above those of a method in VASP, whose static constant erred by about 25% against measured oxides. That one was 1.6 to 1.8 times too high for five of nine films with much La or Zr, and only 0.4 to 0.6 of the four highest measured constants, those of Nb₂O₅, SrTa₂O₆, LaLuO₃ and a bismuth borate.", "electronic_dielectric_constant": 4.19, "static_dielectric_constant": 9.26, "mean_born_charges_e": {"Al": 2.79, "N": -2.5, "Si": 3.27}}, "run_times": ["r²SCAN+rVV10 relaxation, perturbation theory with a field and Allen–Feldman sums in our DFT code (98 atoms): 391 s on 16 vCPUs (AMD EPYC)."]}